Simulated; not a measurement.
{"formula": "TlBaVO4", "space_group": "Pnma", "property": "Bader charges", "method": {"name": "r²SCAN, with Bader's analysis of the density", "program": "our DFT code", "known_error": "In our tests on over 100 crystals, our DFT code's and VASP's mean charges of an element differed by 0.01 e in the median, and by about 0.3 e at most, in perchlorates, where our DFT code's match a calculation with all the electrons."}, "notes": ["A Bader charge is not an oxidation state: in a salt it's usually smaller, and in an alloy it also counts how the atoms share the space.", "Our own script averages the atoms' charges, and gives any maximum of the density on a bond between two like atoms of a non-metal or metalloid to those atoms.", "The values leave out spin–orbit coupling.", "The remaining notes are on the crystal's structure and ground state.", "In our tests on thirteen oxides of pentavalent V, the gap in r²SCAN was from 13% narrower than the measured one to 30% wider, and more often wider.", "With spin–orbit coupling a gap in r²SCAN is usually too narrow, so it needn't be nearer the real one than the gap without."], "values": {"mean_charges_e": {"Tl": 0.76, "Ba": 1.65, "V": 2.21, "O": -1.15}, "mean_basin_volumes_Å3": {"Tl": 27.8, "Ba": 23.7, "V": 7.3, "O": 15.8}}, "structure": {"cell": {"a": 7.926, "b": 5.897, "c": 10.452}, "sites": [["Tl", "4c", 0.171, 0.25, 0.0723], ["Ba", "4c", 0.496, 0.25, 0.7961], ["V", "4c", 0.2201, 0.25, 0.4201], ["O", "4c", 0.0049, 0.25, 0.4269], ["O", "4c", 0.2928, 0.25, 0.5751], ["O", "8d", 0.2143, 0.5073, 0.8448]], "relaxed_in": "r²SCAN", "starting_structure": "a measured one from the Crystallography Open Database"}, "ground_state": {"method": "r²SCAN", "program": "our DFT code", "energy_above_hull_meV_per_atom": 0, "magnetic_order": "none"}, "run_times": {"this_property": ["Our DFT code, r²SCAN single point with Bader charges (28 atoms, 80 k-points): 15 s on 16 vCPUs (AMD EPYC)."]}}